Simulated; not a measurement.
{"formula": "Sr5Mn5O13", "space_group": "P4/m", "property": "band gap and magnetic moments under pressure", "method": {"name": "r²SCAN+U (U = 1.7 eV on Mn), from cells of slightly less and more volume with the shape and atoms relaxed, at 0 K", "program": "dft", "known_error": "In our tests of r²SCAN on nine mostly stiff crystals without moments, the gap's dE/d ln V was on average 1.0 eV from the measured one and its dE/dP 7 meV per GPa, though a soft crystal's error per GPa can be many times that, and those tests say nothing of a magnet's slopes."}, "notes": ["The remaining notes are on the crystal's structure and ground state.", "In our tests on oxides, the gap in r²SCAN with a U missed measured ones by 0.5 eV on average, and was about as often too wide as too narrow.", "r²SCAN+U can choose the wrong magnetic order, or give one to a crystal that really has none."], "caution": "Some of these results are doubtful; see the notes after them.", "values": {"gap_slope_with_pressure_meV_per_GPa": 5.5, "gap_slope_with_log_volume_eV": -0.73, "least_direct_gap_slope_with_log_volume_eV": -0.9, "log_moment_slope_with_log_volume": 0.28, "hydrostatic_bulk_modulus_GPa": 132}, "structure": {"cell": {"a": 8.622, "c": 3.812}, "sites": [["Sr", "1a", 0, 0, 0], ["Sr", "4j", 0.2177, 0.3846, 0], ["Mn", "1d", 0.5, 0.5, 0.5], ["Mn", "4k", 0.0985, 0.6942, 0.5], ["O", "1c", 0.5, 0.5, 0], ["O", "4j", 0.0877, 0.6677, 0], ["O", "4k", 0.0981, 0.2136, 0.5], ["O", "4k", 0.2901, 0.5728, 0.5]], "relaxed_in": "r²SCAN+U (U = 1.7 eV on Mn)", "starting_structure": "a measured one from the Crystallography Open Database"}, "ground_state": {"method": "r²SCAN+U", "program": "dft", "energy_above_hull_meV_per_atom": 4, "band_gap_eV": 1.11, "magnetic_order": "antiferromagnetic"}, "notes_on_the_results": {"notes": ["With 2% less and more volume (steps of 0.02 in ln V), and the shape and atoms relaxed, in the same magnetic order, the pressure changes by +2.77 and −2.53 GPa, which is a bulk modulus of 132 GPa. Each 1% of volume changes a by 0.38% and c by 0.24%.", "The r²SCAN+U gap changes by +14 meV when squeezed and by −15 meV when stretched, so dE/d ln V is −0.73 eV and dE/dP is 5.5 meV per GPa.", "The least direct gap changes by +18 meV when squeezed and by −18 meV when stretched, so its dE/d ln V is −0.90 eV and its dE/dP is 6.8 meV per GPa.", "The integral of the spin density's size, which is 0.84 μB per atom, changes by −0.56% when squeezed and by +0.57% when stretched, so d ln m/d ln V is 0.28.", "A slope of under 1 eV in the volume is within the method's error, so even its sign is unsure."]}, "run_times": {"this_property": ["r²SCAN+U relaxation in a fixed cell, 7 runs (46 atoms, 75 k-points, spin-polarised): from 57 s (2 steps) to 3.1 min (5 steps) on 16 vCPUs (AMD EPYC), summing to 14 min.", "r²SCAN+U single point with band energies, 3 runs (46 atoms, 75 k-points, bands at 18 k-points, spin-polarised): 51 to 54 s each on 16 vCPUs (AMD EPYC), summing to 2.6 min.", "Together these used 4.4 vCPU-hours."]}}